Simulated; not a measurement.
{"formula": "RuB", "space_group": "P6_3/mmc", "property": "electric field gradients and quadrupole couplings", "method": {"name": "r²SCAN", "program": "dft", "known_error": "In our tests on 74 crystals, 83 quadrupole couplings of various elements lay typically 10% from the measured ones, and within 25% four times in five, though small ones can be far off."}, "notes": ["The gradients are for atoms at rest. Vzz is the tensor's principal value of largest size. A coupling is the size of eQVzz/h, for the isotope's tabulated quadrupole moment Q (Stone, IAEA, INDC(NDS)-0833, 2021)."], "caution": "Some of these results are doubtful; see the notes after them.", "structure": {"cell": {"a": 2.854, "c": 5.745}, "sites": [["Ru", "2a", 0, 0, 0], ["B", "2c", "1/3", "2/3", 0.25]], "relaxed_in": "r²SCAN", "starting_structure": "a calculated one from the Alexandria database"}, "values": {"sites": {"Ru": {"Vzz_1e21_V_per_m2": -5.81, "asymmetry": 0.0, "isotope": "101Ru", "quadrupole_coupling_size_MHz": 64.6, "highest_NQR_line_MHz": 19.4}, "B": {"Vzz_1e21_V_per_m2": -0.54, "asymmetry": 0.0, "Vzz_axis": "along c", "isotope": "11B", "quadrupole_coupling_size_MHz": 0.525, "highest_NQR_line_MHz": 0.263}}}, "ground_state": {"method": "r²SCAN", "program": "dft", "energy_above_hull_meV_per_atom": 69, "magnetic_order": "none"}, "notes_on_the_results": {"notes": ["By Löwdin's projections, B's p orbital along the axis of Vzz holds 0.87 electrons, and the two across it 0.75 each on average. These counts move charge from anions to cations, so they compare only between sites with like neighbours, and to about 0.03 electron. In our tests an imbalance of under 0.2 electron followed the gradient poorly.", "At Ru, a coarser mesh of k-points may change the gradient by up to a quarter, or by 0.04 × 10²¹ V/m² where it is small.", "The remaining notes are on the crystal's structure and ground state.", "The crystal lies 69 meV per atom above another structure of this formula, one built by analogy with a form of OsB, in space group P-6m2."]}, "run_times": {"this_property": ["r²SCAN single point with electric field gradients (4 atoms, 30,420 k-points): 8 s on 16 vCPUs (AMD EPYC).", "r²SCAN single point with electric field gradients (4 atoms, 11,774 k-points): 14 s on 4 vCPUs (AMD EPYC).", "r²SCAN single point (4 atoms, 6,348 k-points): 10 s on 4 vCPUs (AMD EPYC).", "Together these used 3.7 vCPU-minutes."]}}